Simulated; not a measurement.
{"formula": "Ni2PdSi4", "space_group": "R-3m", "property": "orbital make-up of the electronic states", "method": {"name": "r²SCAN, with Löwdin's projections of the states", "program": "our DFT code", "known_error": "In our tests on 61 crystals, our DFT code and VASP agreed within 0.05 eV on a centre and 1 point on a share nine times in ten, but another choice of orbitals often changes a share by 10 to 60% of itself, and typically moves a centre by 0.1 eV, or by 0.3 for an early metal's d and 0.7 for a metal's p."}, "notes": ["Our DFT code projects the states on free atoms' orbitals, made orthogonal by Löwdin's method, and our own script averages over energy, so counts and shares are approximate.", "A shell's centre is the mean energy of the middle 80% of its filled states, over all its element's atoms, and its marks are the means around their 10% and 90% points. Its count includes its share of the bonds, so a formally empty shell has one too.", "Energies are from the Fermi level, and states are counted down to −12 eV, or −17 for Si 3p. A shell may have gaps between its marks, so its centre is a mean and needn't be a level. Weight in a distant band can pull a mark far out, and the centre too.", "Densities of states are of both spins, and are converged to about 5%, except beside narrow peaks and in dips. Those at the Fermi level are averaged over about 0.1 eV, so beside a steep edge they take in its tail.", "The rest of the states lies in shells that aren't named, such as most elements' outer s, or in no orbital, as between the atoms. Most metals' empty p shells aren't projected on, so their neighbours' counts and shares take in part of that weight."], "values": {"filled_shells": {"Ni 3d": {"electrons_per_atom": 8.9, "centre_eV": -3.26, "lower_mark_eV": -5.2, "upper_mark_eV": -1.8}, "Pd 4d": {"electrons_per_atom": 9.2, "centre_eV": -3.65, "lower_mark_eV": -5.5, "upper_mark_eV": -1.9}, "Si 3p": {"electrons_per_atom": 2.8, "centre_eV": -4.44, "lower_mark_eV": -9.1, "upper_mark_eV": -1.0}}, "states_at_the_fermi_level_per_eV_per_atom": 0.24, "mean_states_per_eV_per_atom_in_ranges_from_the_fermi_level": {"−1.5 to 0 eV": 0.37, "−0.3 to 0 eV": 0.26, "0 to 0.3 eV": 0.23, "0 to 1.5 eV": 0.22}, "shares_at_the_fermi_level_percent": {"Si 3p": 52, "Ni 3d": 22, "Pd 4d": 11, "the rest": 15}, "states_at_the_fermi_level_per_eV_per_atom_of_its_element": {"Ni 3d": 0.19, "Pd 4d": 0.18, "Si 3p": 0.22}}, "structure": {"cell": {"a": 3.672, "c": 24.405}, "sites": [["Ni", "6c", 0, 0, 0.1033], ["Pd", "3a", 0, 0, 0], ["Si", "6c", 0, 0, 0.1974], ["Si", "6c", 0, 0, 0.3953]], "relaxed_in": "r²SCAN", "starting_structure": "a calculated one from the Alexandria database"}, "ground_state": {"method": "r²SCAN", "program": "our DFT code", "energy_above_hull_meV_per_atom": 23, "magnetic_order": "none"}, "notes_on_the_results": {"notes": ["Within 1.5 eV of the Fermi level the density of states, per eV and atom and averaged over about 0.1 eV, is highest (0.53) at the lower end of that range. Within 1.5 eV of the Fermi level it is lowest (0.18) at +1.10 eV."]}, "run_times": {"this_property": ["Our DFT code, r²SCAN single point with density of states (7 atoms, 11×11×11 k-mesh, 21×21×21 k-mesh for the density of states): 26 s on 16 vCPUs (AMD EPYC)."]}}